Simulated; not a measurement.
{"formula": "Eu2Be2SiO7", "space_group": "P-42_1m", "property": "Mössbauer parameters", "of": {"nucleus": "151Eu"}, "method": {"name": "r²SCAN", "program": "dft", "known_error": "In our tests its isomer shifts missed 26 measured ones by 1.3 mm/s on average, of a range of 14."}, "notes": ["The parameters are for atoms at rest. Velocities are for the γ ray of 21.54 keV. The coupling is eQVzz, for the ground level's tabulated quadrupole moment Q of +903 mb (Stone, IAEA, INDC(NDS)-0833, 2021).", "The isomer shift is against EuF₃, from the density at the nucleus by a straight line that is fitted to the measured shifts of 26 sites. It spreads the shifts of Eu(II) about half as widely again as they are measured. For Eu(III) it has held only in oxides and a fluoride. Beside Cl and Br, r²SCAN left that ion partly divalent, and its shift 4 mm/s too low. We haven't compared this nucleus's calculated couplings with measured ones.", "Spin–orbit coupling is left out, which can move the gradients at and beside Eu. In our tests it moved some heavy elements' by next to nothing, and Bi's in Bi₂Se₃ by over half.", "The gradients are those of the magnetic state, whose order, uneven filling of the orbitals or slight distortion can give a site a gradient or an asymmetry that the structure's symmetry forbids.", "The line was fitted to shifts from −13.6 to +0.8 mm/s, so one outside that range may be further off.", "The remaining notes are on the crystal's structure and ground state.", "r²SCAN puts Eu's filled 4f levels too high, which narrows the gap of a compound of divalent Eu or closes it, and its volume can be 5% too small. It also binds trivalent Eu too weakly, by about 0.6 eV for each Eu atom beyond its usual error, in our test against measurement.", "Beside the open 4f shell of trivalent Ce, Eu or Yb, the gap in r²SCAN usually opens at the 4f levels, and was 4 to 8 times too narrow in our tests on five oxides.", "r²SCAN can choose the wrong magnetic order, or give one to a crystal that really has none."], "caution": "The crystal's structure or ground state is in some doubt; see the notes after the results.", "values": {"sites": {"Eu": {"isomer_shift_mm_per_s": 1.4, "quadrupole_coupling_mm_per_s": null}}}, "structure": {"cell": {"a": 7.378, "c": 4.833}, "sites": [["Eu", "4e", 0.1604, 0.6604, 0.4941], ["Be", "4e", 0.3639, 0.8639, 0.0396], ["Si", "2a", 0, 0, 0], ["O", "2c", 0, 0.5, 0.8267], ["O", "4e", 0.3587, 0.8587, 0.711], ["O", "8f", 0.0802, 0.1631, 0.8073]], "relaxed_in": "r²SCAN", "starting_structure": "a calculated one from the Alexandria database"}, "ground_state": {"method": "r²SCAN", "program": "dft", "energy_above_hull_meV_per_atom": 0, "magnetic_order": "ferromagnetic", "kind_of_order_is_decided_in_this_method": false}, "notes_on_the_results": {"notes": ["At Eu the calculation gives a quadrupole coupling eQVzz of −30.02 mm/s, from Vzz = −23.9 at 28° to its shortest bond (to O) and η = 0.25, with Vzz in 10²¹ V/m².", "No quadrupole coupling is given as a value, since the f shell isn't half full, and this calculation can't be relied on for which of its orbitals are filled.", "No hyperfine field is given, since in our tests at Eu and Gd its contact part was 3 to 8 times the whole measured field.", "The remaining notes are on the crystal's structure and ground state.", "Its Eu has a moment of about 6 μB, which marks it as trivalent, or nearly so. The real trivalent ion has no moment in its ground state, since its orbital moment, which is left out here, cancels its spin. r²SCAN also puts its one empty majority-spin 4f level at or just above the Fermi level, which closes any real gap or makes it far too narrow.", "The magnetic order is undecided, since the lowest states are too close to rank with confidence.", "The gap depends on the order: in r²SCAN and on the same k-points, another state, with a net moment of 6.0 μB per formula unit, has a gap that is 0.30 eV wider."]}, "run_times": {"this_property": ["r²SCAN single point with electric field gradients (24 atoms, 144 k-points, spin-polarised): 44 s on 16 vCPUs (Intel Xeon)."]}}